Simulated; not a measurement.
{"material": "GaN with compensating vacancies on 2.08% of the cation sites and compensating vacancies on 2.08% of the N sites, stress-free", "series": ["Wurtzites with 1 anion vacancy and 1 cation vacancy, in a cell of 48 formula units, stress-free: the host changes", "GaN with n anion vacancies and n cation vacancies, in a cell of 48 formula units, stress-free: the number n changes"], "method": "Plane-wave PAW DFT in our DFT code, with static nuclei, in a neutral periodic cell of 48 formula units, Ga47N47. Structures were searched with the learned potential PET-MAD, which also proposed the steps, and relaxed on r²SCAN+rVV10's forces at the k-point (¼, ¼, ¼). Values in r²SCAN, PBEsol and LDA are each relaxed again in that functional, on its own lattice, and HSE06's are single points on the r²SCAN+rVV10 structures. Energies, gaps and charges are taken on four k-points that include Γ, after a search for lower electronic states, which also tries spin in the main method, and in the others if the gap is narrow. A gap is between the last filled and the first empty level there, a defect's included. The smooth cutoff is centred at 570 eV, or 510 eV in HSE06. The cell's size and c/a are free, and it keeps its hexagonal or cubic shape. Coordinations are Hoppe's effective ones, with their weighted bond lengths. PET-MAD tried each compensating vacancy or guest anion on each site in turn, separately in each stress-free phase. The layered structure is the wurtzite's own cell, relaxed with each column's mean buckling held at zero, so it needn't be a minimum. Two cells' levels are lined up by the mean electrostatic potential at their N atoms. There is no vibrational, surface or interface energy.", "known_errors": ["The checks against measurements give mean differences, for r²SCAN+rVV10 unless another method is named. Our marks were set beforehand. A value's is in brackets, and changes between compositions or stresses have to be within 50% of their size, with 80% going the right way.", "The lattice constant a, against AlScN and GaScN films: 0.8% off on 13 values (mark 1%); the changes are 31% off; 9 of 9 go the right way. This met our marks.", "The ratio c/a, against AlScN, AlBN, GaScN and ZnMgO films: 0.9% off on 20 values (mark 1.5%); the changes are 33% off; 12 of 12 go the right way. This met our marks.", "The HSE06 gap, against AlScN, AlBN, AlYN and ZnMgO films: 12% off on 13 values (mark 10%); the changes are 39% off; 7 of 8 go the right way. This missed our marks.", "The dopant's share past which rock salt is lower than wurtzite, against where it first appears in films: 33% off on 4 values (mark 25%). This missed our marks. It's 49% against 35 to 40% in AlScN, 37% against 58% in ZnMgO, and 19% against 30% in AlCrN.", "Other dopants weren't checked, nor the effects of vacancies or strain.", "VASP's r²SCAN+rVV10 differs by 1% on 7 energies (of 339 meV per formula unit on average).", "In undoped crystals, on 33 energies (of 350 meV per formula unit on average), the differences from the RPA are 3% for r²SCAN+rVV10, 5% for r²SCAN, 9% for PBEsol, 6% for LDA and 4% for HSE06.", "A doped cell's stress-free phases are searched twice, the second time harder. So a lower form may remain.", "Another quasi-random arrangement of the dopants changed 36 energies between phases by 5% on average, and 27 meV per formula unit at most."], "doubts": ["Some of these results are doubtful; see the notes after them."], "lowest_of_these": {"PBEsol": "wurtzite", "LDA": "wurtzite", "HSE06": "wurtzite"}, "phases": {"wurtzite": {"search": "PET-MAD relaxed 123 starts, of which 114 kept this phase, and r²SCAN+rVV10 refined 6.", "PBEsol": {"a_A": 3.19, "c_A": 5.198}, "LDA": {"a_A": 3.16, "c_A": 5.152}, "gap_eV": {"PBEsol": 0.58, "LDA": 0.59, "HSE06": 1.64}, "lowest_sites_found": [{"what": "cation vacancy", "bonded_sites": ["N", "N", "N", "vacancy"], "nearest_vacancy_A": 1.9}, {"what": "anion vacancy", "bonded_sites": ["Ga", "Ga", "Ga", "vacancy"], "nearest_vacancy_A": 1.9}]}, "layered hexagonal (held flat)": {"PBEsol": {"a_A": 3.315, "c_A": 4.702}, "LDA": {"a_A": 3.287, "c_A": 4.652}, "gap_eV": {"PBEsol": 0.69, "LDA": 0.79, "HSE06": 1.81}, "last_filled_and_first_empty_levels'_shifts_from_the_wurtzite_phase_eV": {"HSE06": [-0.11, 0.06]}}, "rock salt": {"search": "PET-MAD relaxed 123 starts, of which 123 kept this phase, and r²SCAN+rVV10 refined 8.", "PBEsol": {"a_A": 4.233}, "LDA": {"a_A": 4.193}, "gap_eV": {"PBEsol": 0.68, "LDA": 0.61, "HSE06": 1.81}, "last_filled_and_first_empty_levels'_shifts_from_the_wurtzite_phase_eV": {"HSE06": [-0.6, -0.43]}, "lowest_sites_found": [{"what": "cation vacancy", "bonded_sites": ["N", "N", "N", "N", "N", "N"], "nearest_vacancy_A": 4.7}, {"what": "anion vacancy", "bonded_sites": ["Ga", "Ga", "Ga", "Ga", "Ga", "Ga"], "nearest_vacancy_A": 4.7}]}, "zinc blende": {"search": "PET-MAD relaxed 123 starts, of which 123 kept this phase, and r²SCAN+rVV10 refined 2.", "PBEsol": {"a_A": 4.495}, "LDA": {"a_A": 4.453}, "gap_eV": {"PBEsol": 0.03, "LDA": 0.05, "HSE06": 0.73}, "last_filled_and_first_empty_levels'_shifts_from_the_wurtzite_phase_eV": {"HSE06": [0.06, -0.85]}, "lowest_sites_found": [{"what": "cation vacancy", "bonded_sites": ["N", "N", "N", "vacancy"], "nearest_vacancy_A": 1.9}, {"what": "anion vacancy", "bonded_sites": ["Ga", "Ga", "Ga", "vacancy"], "nearest_vacancy_A": 1.9}]}}, "notes_on_the_results": {"doubts": ["The search for electronic states lowered the zinc blende phase by 0.57 eV a cell in r²SCAN+rVV10, 0.23 eV a cell in PBEsol, 0.17 eV a cell in LDA and 1.09 eV a cell in HSE06. The lower energy is used, but the atoms weren't relaxed again in that state.", "In the r²SCAN+rVV10 relaxation's own k-point and electronic state, the zinc blende phase lies at 26.7 meV per formula unit, and not 14.1."]}, "run_times": ["one phase's search with PET-MAD, and its r²SCAN+rVV10 relaxations in our DFT code, 6 runs (94 atoms): 404 to 981 s each on 8 vCPUs (Intel Xeon).", "one route's r²SCAN+rVV10 relaxations and elastic bands in our DFT code, with starts and steps from PET-MAD (94 atoms): 1,257 s on 8 vCPUs (Intel Xeon).", "r²SCAN+rVV10 single points in our DFT code, with a search for lower electronic states and Bader charges (94 atoms): 1,435 s on 8 vCPUs (Intel Xeon).", "the phases, bands and saddle relaxed again in r²SCAN, in our DFT code, with steps from PET-MAD (94 atoms): 1,056 s on 8 vCPUs (Intel Xeon).", "r²SCAN single points in our DFT code, with a search for lower electronic states (94 atoms): 334 s on 8 vCPUs (Intel Xeon).", "the phases, bands and saddle relaxed again in PBEsol, in our DFT code, with steps from PET-MAD (94 atoms): 1,193 s on 8 vCPUs (Intel Xeon).", "PBEsol single points in our DFT code, with a search for lower electronic states (94 atoms): 1,247 s on 8 vCPUs (Intel Xeon).", "the phases, bands and saddle relaxed again in LDA, in our DFT code, with steps from PET-MAD (94 atoms): 484 s on 8 vCPUs (Intel Xeon).", "LDA single points in our DFT code, with a search for lower electronic states (94 atoms): 818 s on 8 vCPUs (Intel Xeon).", "HSE06 single points in our DFT code, with a search for lower electronic states (94 atoms): 159 s on one H100."]}